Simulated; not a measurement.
{"formula": "Cs3TeO3F3", "space_group": "R3", "property": "spin–orbit splittings at the band edges", "method": {"name": "r²SCAN with spin–orbit coupling", "program": "dft", "known_error": "In our tests on 11 semiconductors with no atom heavier than tellurium, r²SCAN's split-off energies were typically 5% under the measured ones (in Carrier and Wei, arXiv:cond-mat/0403409), while its gaps are usually too narrow, and its spin splittings have had only one test against measurement (Sakano et al., arXiv:1205.3005)."}, "notes": ["The bands, and so the gap, were made self-consistent with spin–orbit coupling, with no atom moved.", "The remaining notes are on the crystal's structure and ground state.", "The gap in r²SCAN is typically 20 to 30% too narrow, by our tests."], "values": {"r²SCAN_gap_without_the_coupling_eV": 3.65, "r²SCAN_gap_with_the_coupling_eV": 3.66, "valence_top_at": "Γ", "conduction_bottom_at": "Γ", "valence_spin_splitting_meV": 0, "valence_spin_splitting_coefficient_α_eV_Å": "under 0.05", "conduction_spin_splitting_meV": 0, "conduction_spin_splitting_coefficient_α_eV_Å": "under 0.05"}, "structure": {"cell": {"a": 6.742, "c": 16.484}, "sites": [["Cs", "3a", 0, 0, 0], ["Cs", "3a", 0, 0, 0.2422], ["Cs", "3a", 0, 0, 0.4956], ["Te", "3a", 0, 0, 0.7565], ["O", "9b", 0.0519, 0.4991, 0.4717], ["F", "9b", 0.1851, 0.7668, 0.3383]], "relaxed_in": "r²SCAN", "starting_structure": "a guess, made by putting other elements into another crystal's structure, and relaxing or resizing it with learned potentials"}, "ground_state": {"method": "r²SCAN", "program": "dft", "energy_above_hull_meV_per_atom": 0, "magnetic_order": "none"}, "notes_on_the_results": {"notes": ["Without the coupling, the valence edge at Γ has three levels within 153 meV. With it, the second pair of levels there lies 140 meV lower than the first, and the third 165 meV lower. The closest fit to one threefold level has a split-off energy of 34 meV. That doesn't count as a value, since unrelated levels can fit so small an energy by chance.", "Without the coupling, the conduction edge isn't a threefold level that lies clear of the other bands, so it gets no split-off energy.", "Spins at the valence edge: the band's two branches lie within 1 meV of each other. Near Γ they have no splitting that is linear in k, or one with a coefficient under 0.05 eV Å. The fit gives about 0.006, which is too small to be resolved here.", "Spins at the conduction edge: the band's two branches lie within 1 meV of each other. Near Γ they have no splitting that is linear in k, or one with a coefficient under 0.05 eV Å. The fit gives about 0.046, which is too small to be resolved here."]}, "run_times": {"this_property": ["r²SCAN+SOC single point with band energies (10 atoms, 50 k-points, with a search for the band edges over many further k-points): 31 s on 16 vCPUs (Intel Xeon)."]}}